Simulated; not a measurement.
{"material": "amorphous Ta₇₀Ge₁₆Pb₉Ti₅ oxide", "family": "optical oxide films and glasses", "design": {"base": "Ta", "second": "Pb", "second_percent": 9, "third": "Ti", "third_percent": 5, "fourth": "Ge", "fourth_percent": 16}, "nominal_atomic_percent": {"Ge": 4.91, "O": 69.33, "Pb": 2.76, "Ta": 21.47, "Ti": 1.53}, "method": "One cell of this glass, which learned potentials quenched from the melt and DFT then relaxed. One cell's values scatter about the glass's. Springs kept the hot anions from pairing. So fast a quench leaves more disorder than a real glass has, and the composition may really crystallise or unmix. VASP then calculated the cells in r²SCAN+rVV10 at one k-point, without spin. A cell counts as relaxed if no force is over 0.15 eV/Å. A learned potential proposes how the ions follow a strain or a field, and directions in which it slides are pinned. That can leave one cell's modulus a fifth too high. The moduli are Voigt's averages, an upper bound. Neighbours are counted within 1.32 times the cation's usual distance to its three nearest anions, and their means are over the cations. The mean bond length averages each kind of bond's median. The formation energy is from the elements' crystals and molecules, whose runs had their own cutoff and k-meshes, with no correction. The electrons' responses are plain r²SCAN's. The spectrum is of independent electrons on a finer mesh, with the empty bands raised by HSE06's shift. Tauc's line is fitted where α is 30,000 to 200,000 per cm, and no gap is given where it ends well below the cells' lowest transitions. The index is at 633 nm, from ε∞ in a finite field, with that spectrum's dispersion.", "check_against_measurements": {"summary": "Against measurements on dense films and bulk glasses of oxides and oxynitrides, this method's mean error, and its root-mean-square error in a change, were: density 1% low and 5% (45 cases); Young's modulus 18% low and 21% (29 cases); index 1% high and 3% (34 cases); dielectric constant κ 3% low and 37% (76 cases); Tauc gap 13% low and 23% (31 cases, and 1 with no value). Over amorphous materials of all sorts, they were 1% high and 2% for 50 bond lengths, and 1% high and 13% for 53 coordination numbers. No formation energy or thermal conductivity was compared.", "properties": {"density": {"bar": "met", "least_change_taken_as_resolved": "12%"}, "Young's modulus": {"bar": "missed, with an error in a change of 21% (23% among films), against a bar of 11% and 64% for predicting no change", "least_change_taken_as_resolved": "26%"}, "refractive index": {"bar": "missed, with an error in a change of 4.1% among films, against a bar of 3.5% and 19% for predicting no change", "least_change_taken_as_resolved": "7%"}, "dielectric constant κ": {"bar": "missed, with an error in a change of 37% (45% among films), against a bar of 15% and 90% for predicting no change", "least_change_taken_as_resolved": "57%"}, "Tauc gap": {"bar": "missed, with an error in a change of 23%, against a bar of 9% and 39% for predicting no change", "least_change_taken_as_resolved": "26%"}, "mean bond length": {"bar": "missed, with an error in a change of 2.7% among films, against a bar of 2% and 22% for predicting no change", "least_change_taken_as_resolved": "4%"}, "mean coordination number": {"bar": "missed, with an error in a change of 13% (15% among films), against a bar of 10% and 69% for predicting no change", "least_change_taken_as_resolved": "17%"}}}, "atoms_in_the_cell": {"Ge": 5, "O": 70, "Pb": 3, "Ta": 22, "Ti": 1}, "density_g_per_cm3": 7.061, "mean_coordination": 5.548, "mean_bond_length_angstrom": 2.022, "formation_energy_ev_per_atom": -2.75, "static_dielectric_constant": 17.866, "refractive_index": 2.074, "tauc_gap_ev": 4.636, "electronic_dielectric_constant": 4.126, "hse06_gap_between_levels_at_gamma_ev": 4.293, "failures": ["It gave no elastic constants. They came out unstable, which this method's noise can cause."], "structure_from_the_learned_potential": {"cubic_cell_side_angstrom": 11.428, "positions_angstrom": {"Ge": [[1.252, 8.606, 10.897], [9.747, 8.303, 9.536], [3.963, 9.629, 5.251], [4.086, 2.545, 1.862], [9.948, 2.114, 3.675]], "O": [[3.802, 3.5, 6.25], [9.537, 10.501, 5.974], [5.205, 3.739, 9.025], [0.549, 9.878, 4.967], [3.337, 11.122, 0.71], [5.171, 5.708, 7.227], [0.344, 10.027, 7.589], [3.701, 6.211, 1.971], [6.345, 4.01, 5.173], [3.056, 8.556, 0.12], [2.385, 2.32, 1.392], [2.956, 9.046, 6.574], [8.087, 6.354, 0.326], [7.216, 4.178, 10.756], [1.23, 3.967, 6.034], [5.29, 1.154, 9.434], [11.011, 2.769, 2.425], [9.964, 6.547, 9.499], [8.385, 6.096, 4.676], [0.061, 1.754, 11.282], [3.033, 10.527, 4.044], [4.776, 3.065, 0.317], [9.848, 8.187, 4.804], [8.95, 8.063, 2.231], [6.013, 7.761, 1.194], [4.784, 8.237, 4.547], [7.228, 10.269, 1.493], [2.102, 2.025, 4.288], [10.071, 0.285, 9.007], [4.638, 9.562, 2.219], [8.844, 1.475, 6.913], [10.377, 4.538, 0.138], [0.94, 9.397, 1.024], [11.027, 1.185, 4.69], [7.203, 3.868, 2.065], [1.734, 0.815, 8.933], [9.879, 4.341, 6.918], [6.553, 1.059, 0.338], [8.846, 2.381, 0.516], [8.886, 0.899, 2.935], [10.278, 3.121, 9.216], [5.733, 1.887, 6.996], [4.01, 10.571, 8.522], [7.161, 10.833, 8.015], [10.968, 5.586, 4.634], [5.079, 10.741, 6.056], [2.366, 5.595, 4.376], [11.07, 9.084, 10.277], [6.091, 6.138, 3.312], [1.006, 6.802, 10.818], [4.902, 1.073, 2.304], [1.298, 3.971, 10.661], [2.157, 0.237, 6.287], [8.852, 3.301, 4.292], [7.397, 4.198, 7.718], [9.128, 5.331, 2.443], [0.107, 7.236, 6.704], [7.946, 2.082, 9.44], [3.974, 3.619, 3.243], [2.127, 9.2, 9.388], [8.3, 8.696, 10.484], [0.692, 5.159, 8.372], [9.404, 9.014, 7.948], [4.578, 7.693, 9.2], [1.28, 11.308, 2.654], [2.622, 8.181, 2.908], [9.374, 11.353, 0.042], [0.147, 7.116, 2.642], [1.346, 4.835, 1.792], [5.422, 10.033, 10.856]], "Pb": [[2.231, 2.995, 8.733], [3.154, 6.997, 7.522], [6.372, 6.086, 9.239]], "Ta": [[1.9, 6.367, 2.747], [9.881, 1.578, 10.43], [5.612, 3.903, 6.905], [8.465, 4.489, 0.771], [8.162, 0.527, 1.254], [10.867, 9.003, 6.179], [7.787, 8.164, 0.818], [6.022, 2.628, 10.368], [7.504, 4.712, 3.831], [0.014, 5.405, 10.119], [8.989, 11.056, 7.618], [1.27, 0.222, 4.519], [5.473, 0.188, 7.726], [2.038, 10.734, 7.947], [9.88, 6.818, 3.524], [4.893, 7.446, 2.75], [2.748, 3.669, 4.756], [0.795, 3.18, 1.015], [5.208, 10.973, 1.077], [8.841, 3.036, 7.924], [2.482, 9.937, 1.993], [11.383, 5.296, 6.423]], "Ti": [[4.015, 9.157, 10.054]]}}, "structure_relaxed_by_dft": {"cubic_cell_side_angstrom": 11.299, "positions_angstrom": {"Ge": [[1.07, 8.473, 10.731], [9.51, 8.035, 9.274], [3.861, 9.553, 5.208], [4.134, 2.514, 1.898], [9.87, 2.002, 3.708]], "O": [[3.665, 3.498, 6.287], [9.352, 10.435, 5.789], [5.175, 3.689, 8.932], [0.634, 9.806, 4.919], [3.278, 11.022, 0.654], [5.119, 5.674, 7.123], [0.087, 10.178, 7.451], [3.519, 6.328, 2.226], [6.295, 3.975, 5.146], [2.845, 8.463, 0.139], [2.447, 2.292, 1.376], [2.797, 8.975, 6.498], [8.074, 6.26, 0.308], [7.15, 4.141, 10.646], [1.03, 3.886, 5.615], [5.103, 1.145, 9.342], [10.888, 2.681, 2.44], [9.75, 6.278, 9.241], [8.629, 5.935, 4.712], [0.166, 1.758, 11.205], [3.067, 10.506, 3.958], [4.804, 3.032, 0.341], [9.727, 8.245, 4.56], [8.775, 8.008, 2.136], [5.891, 7.546, 1.08], [4.628, 8.114, 4.525], [7.118, 10.062, 1.466], [2.193, 2.034, 4.144], [10.034, 0.413, 8.93], [4.49, 9.33, 2.158], [8.795, 1.483, 6.829], [10.352, 4.449, 0.225], [0.741, 9.421, 0.905], [10.964, 1.177, 4.772], [7.15, 3.793, 2.11], [1.726, 0.747, 8.94], [9.792, 4.319, 6.741], [6.482, 0.953, 0.287], [8.731, 2.317, 0.572], [8.799, 0.797, 2.964], [10.187, 3.244, 9.195], [5.644, 1.829, 6.913], [3.922, 10.391, 8.428], [7.176, 10.785, 7.984], [0.071, 6.0, 4.385], [5.087, 10.535, 6.012], [2.61, 5.687, 4.622], [10.735, 8.878, 10.113], [6.231, 6.1, 3.338], [0.891, 6.679, 10.514], [4.924, 1.01, 2.312], [1.383, 3.992, 10.627], [2.232, 0.299, 6.26], [8.791, 3.194, 4.332], [7.34, 4.171, 7.641], [9.067, 5.242, 2.446], [0.031, 7.226, 6.66], [7.871, 2.064, 9.351], [4.091, 3.636, 3.236], [1.949, 9.054, 9.219], [8.023, 8.467, 10.162], [0.767, 5.017, 8.109], [9.216, 8.835, 7.725], [4.397, 7.545, 9.12], [1.195, 11.226, 2.605], [2.088, 8.247, 3.046], [9.327, 11.202, 0.072], [0.014, 6.926, 2.131], [1.476, 4.667, 2.192], [5.338, 9.812, 10.708]], "Pb": [[2.558, 2.812, 8.916], [3.064, 6.846, 7.316], [6.275, 6.054, 9.174]], "Ta": [[1.643, 6.393, 3.044], [9.853, 1.587, 10.387], [5.525, 3.847, 6.859], [8.397, 4.404, 0.787], [8.08, 0.447, 1.279], [10.705, 8.955, 5.987], [7.62, 8.072, 0.694], [6.037, 2.532, 10.266], [7.545, 4.643, 3.86], [11.281, 5.194, 9.894], [9.018, 10.918, 7.515], [1.373, 0.321, 4.479], [5.434, 0.132, 7.668], [1.909, 10.588, 7.858], [9.805, 6.834, 3.318], [4.933, 7.33, 2.788], [2.778, 3.742, 4.68], [0.854, 3.213, 1.117], [5.095, 10.782, 1.053], [8.788, 3.037, 7.835], [2.296, 9.817, 1.922], [11.29, 5.28, 6.299]], "Ti": [[3.869, 9.028, 9.926]]}}, "run_times": ["melt and quench on the learned potential PET-MAD-S 1.6 (with VASP's single points, to correct its pressure), 6 runs (101 to 104 atoms): 8,458 to 15,700 s each on 4 vCPUs (AMD EPYC, Intel Xeon).", "r²SCAN+rVV10 relaxation in VASP, 6 runs (101 to 104 atoms): 1,660 to 5,478 s each on 16 vCPUs (AMD EPYC, Intel Xeon).", "r²SCAN response to a field in VASP, 4 runs (101 to 104 atoms): 1,625 to 3,598 s each on 16 vCPUs (AMD EPYC, Intel Xeon).", "r²SCAN+rVV10 force constants in VASP, 4 runs (101 to 104 atoms): 1,223 to 2,710 s each on 16 vCPUs (AMD EPYC).", "r²SCAN+rVV10 elastic constants in VASP, 5 runs (101 to 104 atoms): 1,938 to 4,095 s each on 16 vCPUs (AMD EPYC, Intel Xeon).", "HSE06 levels in VASP, 4 runs (101 to 104 atoms): 320 to 483 s each on 16 vCPUs (AMD EPYC, Intel Xeon).", "r²SCAN optical spectrum in VASP, 4 runs (101 to 104 atoms): 911 to 1,102 s each on 16 vCPUs (AMD EPYC).", "r²SCAN response to a field in VASP (again, by damped steps, as the Born charges had missed their sum rule), 2 runs (101 to 104 atoms): 5,296 to 5,892 s each on 16 vCPUs (AMD EPYC).", "r²SCAN+rVV10 elastic constants in VASP, with no result: 2,485 s on 16 vCPUs (AMD EPYC)."]}